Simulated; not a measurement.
{"formula": "Cs2CdGe3Se8", "space_group": "P2_12_12_1", "property": "the band gap in LAK, TASK, mTASK or HLE17, semilocal stand-ins for a hybrid", "method": {"name": "a meta-GGA made for gaps, starting from the crystal as relaxed in r²SCAN+rVV10", "program": "VASP 6.6.1", "settings": {"functional": "mTASK"}, "run_in": "mTASK", "in_general": "Each meta-GGA is self-consistent on the ground state's structure and magnetic order, without spin–orbit coupling. Against measured gaps, our mean signed errors for s–p semiconductors and for insulators over 4.5 eV were: TASK +0.1 and −0.5 eV, mTASK +0.4 and +0.5, LAK −0.2 and −2.4, HLE17 −0.3 and −1.7, and r²SCAN −0.6 and −2.5. All were low for oxides with empty d shells, and TASK averaged −0.7 in oxides and fluorides. VASP gives the levels, and our own scripts find the band edges. Any check in GPAW calls Libxc through a wrapper of our own for LAK and HLE17, and makes some of its PAW files afresh."}, "structure": {"cell": {"a": 7.716, "b": 12.597, "c": 17.847}, "sites": [["Cs", "4a", 0.2307, 0.1874, 0.3472], ["Cs", "4a", 0.2446, 0.1187, 0.9492], ["Cd", "4a", 0.0176, 0.0014, 0.6534], ["Ge", "4a", 0.0178, 0.5272, 0.3452], ["Ge", "4a", 0.2368, 0.5532, 0.675], ["Ge", "4a", 0.2412, 0.5633, 0.0167], ["Se", "4a", 0.0049, 0.9121, 0.2635], ["Se", "4a", 0.0005, 0.401, 0.4477], ["Se", "4a", 0.0065, 0.1279, 0.7717], ["Se", "4a", 0.0138, 0.1275, 0.5341], ["Se", "4a", 0.2177, 0.3687, 0.6408], ["Se", "4a", 0.2246, 0.1361, 0.1509], ["Se", "4a", 0.2317, 0.3785, 0.0496], ["Se", "4a", 0.2409, 0.365, 0.8414]], "relaxed_in": "r²SCAN+rVV10", "starting_structure": "a measured one from the Crystallography Open Database"}, "values": {"band_gap_in_mTASK_in_eV": 2.61, "excess_of_the_least_direct_gap_over_the_band_gap_in_mTASK_in_eV": 0.01}, "notes_on_the_results": {"notes": ["Band gap in mTASK, by VASP, on the structure that r²SCAN+rVV10 gave: 2.61 eV, indirect, from a point near k = (0, 0.22, 0) to the zone-boundary point k = (0, 0.5, 0). At their nearest, the two edges' k-points lie 0.14 Å⁻¹ apart. The least direct gap is 2.62 eV, at a point near k = (0, 0.33, 0). Here k is in the reciprocal axes of the conventional cell.", "Band gap in r²SCAN+rVV10 itself, by our DFT code in the ground state: 1.83 eV, indirect, from a point near k = (0, 0.31, 0) to Γ."]}, "run_times": {"this_calculation": ["VASP, mTASK ground state and band-edge search (56 atoms, 8 k-points): 3.0 h on 60 vCPUs (Intel Xeon)."]}}